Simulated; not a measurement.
{"formula": "CsCuCrTeSe2", "space_group": "P2_1/m", "property": "orbital make-up of the electronic states", "method": {"name": "r²SCAN+rVV10, with Löwdin's projections of the states", "program": "our DFT code", "known_error": "In our tests on 61 crystals, our DFT code and VASP agreed within 0.05 eV on a centre and 1 point on a share nine times in ten, but another choice of orbitals often changes a share by 10 to 60% of itself, and typically moves a centre by 0.1 eV, or by 0.3 for an early metal's d and 0.7 for a metal's p."}, "notes": ["Our DFT code projects the states on free atoms' orbitals, made orthogonal by Löwdin's method, and our own script averages over energy, so counts and shares are approximate.", "A shell's centre is the mean energy of the middle 80% of its filled states, over all its element's atoms, and its marks are the means around their 10% and 90% points. Its count includes its share of the bonds, so a formally empty shell has one too.", "Densities of states are of both spins, and are converged to about 5%, except beside narrow peaks and in dips. Those at the Fermi level are averaged over about 0.1 eV, so beside a steep edge they take in its tail.", "The empty d shell of Cs isn't projected on, though those of Ca, Sr and Ba are. So the other atoms' figures take in part of that weight, and can read up to about a fifth higher than they would beside one of those three.", "The rest of the states lies in shells that aren't named, such as most elements' outer s, or in no orbital, as between the atoms. Most metals' empty p shells aren't projected on, so their neighbours' counts and shares take in part of that weight.", "These states are calculated without spin–orbit coupling, which would split Cs 5p, Se 4p and Te 5p.", "The remaining notes are on the crystal's structure and ground state.", "Without a U, r²SCAN+rVV10 can turn an insulating sulfide or selenide with moments into a metal, as r²SCAN did GaV₄S₈ in our tests, though most such metals had no gap in HSE06 either.", "r²SCAN+rVV10 can give a metal moments that are too large, or that the real one lacks, and can choose the wrong order."], "caution": "The crystal's structure or ground state is in some doubt; see the notes after the results.", "values": {"filled_shells": {"Cs 5p": {"electrons_per_atom": 6.0, "centre_eV": -8.92, "lower_mark_eV": -9.5, "upper_mark_eV": -8.5}, "Cu 3d": {"electrons_per_atom": 9.7, "centre_eV": -2.63, "lower_mark_eV": -3.8, "upper_mark_eV": -1.1}, "Cr 3d": {"electrons_per_atom": 4.8, "centre_eV": -2.08, "lower_mark_eV": -4.5, "upper_mark_eV": -0.8}, "Te 5s": {"electrons_per_atom": 1.8, "centre_eV": -11.41, "lower_mark_eV": -11.9, "upper_mark_eV": -7.6}, "Te 5p": {"electrons_per_atom": 4.6, "centre_eV": -2.86, "lower_mark_eV": -4.9, "upper_mark_eV": -0.6}, "Se 4p": {"electrons_per_atom": 4.8, "centre_eV": -2.61, "lower_mark_eV": -4.5, "upper_mark_eV": -0.7}}, "states_at_the_fermi_level_per_eV_per_atom": 0.27, "mean_states_per_eV_per_atom_in_ranges_from_the_fermi_level": {"−1.5 to 0 eV": 0.79, "−0.3 to 0 eV": 0.24, "0 to 0.3 eV": 0.27, "0 to 1.5 eV": 0.11}, "shares_at_the_fermi_level_percent": {"Te 5p": 38, "Se 4p": 28, "Cu 3d": 17, "Cr 3d": 13, "Te 5s": 1, "the rest": 5}, "states_at_the_fermi_level_per_eV_per_atom_of_its_element": {"Cu 3d": 0.27, "Cr 3d": 0.2, "Te 5s": 0.009, "Te 5p": 0.6, "Se 4p": 0.22}}, "structure": {"cell": {"a": 9.128, "b": 3.766, "c": 10.28, "beta": 115.37}, "sites": [["Cs", "2e", 0.009, 0.25, 0.2344], ["Cu", "2e", 0.5301, 0.25, 0.601], ["Cr", "2e", 0.473, 0.25, 0.1431], ["Te", "2e", 0.681, 0.25, 0.4372], ["Se", "2e", 0.3481, 0.25, 0.8731], ["Se", "2e", 0.7121, 0.25, 0.8495]], "relaxed_in": "r²SCAN+rVV10", "starting_structure": "a calculated one from the Open Quantum Materials Database"}, "ground_state": {"method": "r²SCAN+rVV10", "program": "our DFT code", "energy_above_hull_meV_per_atom": 24, "magnetic_order": "ferromagnetic", "kind_of_order_is_decided_in_this_method": false}, "notes_on_the_results": {"notes": ["Energies are from the Fermi level, and states are counted down to −12 eV, or −17 for Cs 5p, Cr 3d, Te 5s, Te 5p and Se 4p. A shell may have gaps between its marks, so its centre is a mean and needn't be a level. Weight in a distant band can pull a mark far out, and the centre too.", "Within 1.5 eV of the Fermi level the density of states, per eV and atom and averaged over about 0.1 eV, is highest (1.22) at −1.00 eV. Within 1.5 eV of the Fermi level it is lowest (0.009) at +1.35 eV.", "The remaining notes are on the crystal's structure and ground state.", "The magnetic order is undecided, since the lowest states are too close to rank with confidence."]}, "run_times": {"this_property": ["Our DFT code, r²SCAN+rVV10 single point with density of states (12 atoms, 200 k-points, 952-point k-mesh for the density of states, spin-polarised): 3.9 min on 16 vCPUs (Intel Xeon)."]}}